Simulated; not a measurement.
{"formula": "ZrPd4Pt", "space_group": "Cmmm", "property": "optical response and colour of a metal", "method": {"name": "r²SCAN", "program": "dft", "known_error": "In our tests on 21 metals, its reflectance near 633 nm missed the measured one by 4 percentage points in the median, but by 19 to 28 in copper, TiN and AuAl₂, and in an earlier test by 38 in VN."}, "notes": ["The spectrum is that of independent particles, without local fields or spin–orbit coupling. The free electrons' damping isn't calculated, but taken as 0.1 eV. The transitions between bands are smeared by 0.1 eV, and their lifetimes, which would smooth peaks and dips, are left out.", "A reflectance is a flat surface's at normal incidence, and the colour is that of its mirror reflection in daylight. They and ε are means over polarisations. The film is free-standing and has that mean ε, and the sunlight is AM1.5G. The sphere is far smaller than the wavelength, and a value for a range is a mean over photon energy.", "The lowest plasmon is taken as the first energy at which ε₁ rises through zero with an ε₂ under 2, or under 5 if that zero is sharp. The strongest peak of energy loss can lie far higher. Over 8 eV ε₁ often grazes zero, so the plasmon can be many eV wide, and another zero could have counted. Its energy hasn't been tested against measurement."], "structure": {"cell": {"a": 3.995, "b": 11.786, "c": 4.018}, "sites": [["Zr", "2a", 0, 0, 0], ["Pd", "4i", 0, 0.3356, 0], ["Pd", "4j", 0, 0.1678, 0.5], ["Pt", "2c", 0.5, 0, 0.5]], "relaxed_in": "r²SCAN", "starting_structure": "a guess, made by putting other elements into another crystal's structure, and relaxing or resizing it with learned potentials"}, "values": {"unscreened_plasma_energy_of_free_electrons_eV": 4.29, "least_unscreened_plasma_energy_over_polarisations_eV": 3.9, "polarisation_of_plasmon_and_onset": "along a", "lowest_plasmon_eV": 9.04, "interband_onset_eV": null, "reflectance_percent": {"450 nm": 59, "550 nm": 57, "633 nm": 55, "650 nm": 55}, "permittivity_at_633_nm": {"ε1": 7.0, "ε2": 26}, "interband_ε2": {"0.5 eV": 47, "0.75 eV": 40, "1 eV": 35, "1.25 eV": 31, "1.5 eV": 26, "2 eV": 26, "3 eV": 18, "5 eV": 7.9}, "colour_CIELAB": {"L*": 80, "a*": -2, "b*": -2, "C*": 2}, "sunlight_absorbed_by_an_opaque_piece_percent": 41, "daylight_through_a_10_nm_film_percent": 15, "width_of_hyperbolic_range_eV": 0.0, "absorption_of_a_small_sphere_in_water_um2_per_um3": {"400 to 700 nm": 11, "700 to 1350 nm": 4.5}, "mean_interband_ε2_from_800_to_2500_nm": 35}, "ground_state": {"method": "r²SCAN", "program": "dft", "energy_above_hull_meV_per_atom": 0, "magnetic_order": "none"}, "notes_on_the_results": {"notes": ["The free electrons' plasma energy is 4.29 eV (4.5 along a, 3.9 along b and 4.5 along c). The plasmon is given for light polarised along a, where the crystal conducts best. That polarisation's ε₁ first rises through zero at 0.74 eV, but with an ε₂ of 31 that is too damped to count as a plasmon. The lowest zero that is sharp, or has little loss, is the plasmon at 9.04 eV.", "For light polarised along a, the ε₂ of the transitions between bands is already over 1 at 0.3 eV, the lowest energy that is looked at, so no onset is given. A clear window, in which it stays under 1 just above the plasmon, is looked for only where the plasmon lies under 5 eV.", "At 633 nm, by axis, ε is −0.16 + 26i along a, 13 + 27i along b and 7.8 + 24i along c. Depending on the polarisation, it reflects 58% along a, 54% along b and 53% along c, a contrast of 5 points.", "The absorption of a small sphere of it in water has no strong, clear peak between 0.5 and 5 eV, but rises to 65 μm² per μm³ by 5 eV. The sphere's plasmon needs ε₁ near −3.5 and a small ε₂.", "From 0.58 eV to 1.24 eV, ε₁ is negative for one polarisation and positive for another, and that is the widest of several such stretches. But to count as hyperbolic it has to be larger in size than ε₂ in both, and no such range is 0.05 eV wide. Within that stretch it comes nearest at 0.97 eV, where ε is 9.5 + 32i along a, −0.35 + 51i along b and −9.8 + 33i along c."]}, "run_times": {"this_property": ["r²SCAN single point with independent-particle optics (6 atoms, 648 k-points, 60 empty bands, k·p interpolation between the k-points): 29 min on 4 vCPUs (AMD EPYC)."]}}